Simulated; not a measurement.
{"formula": "BiCr3(BO3)4", "space_group": "R32", "property": "surface energy and band edges", "of": {"face": "(0 1 -1 2)", "terminations": ["O, with BiBO (out of BiCrB2O2) at 0.62 Å and O at 1.25 Å beneath it as cut", "O, with CrBO (out of BiCrB2O2) at 0.50 Å, O at 0.99 Å and O at 1.66 Å beneath it as cut"]}, "method": {"name": "r²SCAN+U (U = 1 eV on Cr) on a slab, with HSE06 for the band edges that are marked so", "program": "dft", "known_error": "Magnets with a gap are untested, and on ten faces of other crystals ionisation energies were on average 0.8 eV too low in r²SCAN and 0.4 eV off in HSE06, and up to 1.7 and 1.1 too low. No slab in those tests had a U."}, "notes": ["The slab was started in the crystal's magnetic order, and no other was tried at the face.", "The band edges are the crystal's own, and leave out the face's states in the gap, which either side may hold.", "The moments are sizes, for each element's outermost atoms, however deep those lie. Each is within a sphere whose radius is about 0.4 of its atom's shortest bond, so a change in that bond at the face changes the value by that alone.", "The cut isn't flat, but goes round some atoms.", "The cut breaks 10.4 Cr–O (1.95 to 2.01 Å) and 3.5 Bi–O (2.40 Å) bonds per nm², for the two new faces together.", "The slab's two sides differ, so its energy and stress are their means, and any pair of numbers is in the order of the terminations.", "With a U, the d or f electrons at a face may have several states, and no other was sought.", "The slab is bare and stoichiometric. A learned potential (PET-OMat) chose its cut and starting positions, from which r²SCAN+U relaxed it, with its middle held. A reconstruction may have been missed.", "The remaining notes are on the crystal's structure and ground state.", "In our tests on oxides, the gap in r²SCAN with a U missed measured ones by 0.5 eV on average, and was about as often too wide as too narrow.", "With spin–orbit coupling a gap in r²SCAN+U is usually too narrow, so it needn't be nearer the real one than the gap without.", "r²SCAN+U can choose the wrong magnetic order, or give one to a crystal that really has none."], "values": {"mean_surface_energy_J_per_m2": 1.28, "ionisation_energy_eV": [5.43, 6.14], "electron_affinity_eV": [2.44, 3.15], "ionisation_energy_hse06_eV": [6.17, 6.89], "electron_affinity_hse06_eV": [1.86, 2.57], "filled_surface_states_above_valence_top_eV": 0.39, "empty_surface_states_below_conduction_bottom_eV": 1.17, "mean_tensile_surface_stress_averaged_over_directions_N_per_m": 0.6, "outer_atoms_move_out_from_slab_middle_A": [{"O": -0.21}, {"O": -0.09}], "moment_within_spheres_of_topmost_atoms_μB": [{"Cr": 2.39}, {"Cr": 2.32}], "their_moment_within_spheres_in_the_crystal_μB": [{"Cr": 2.43}, {"Cr": 2.43}]}, "structure": {"cell": {"a": 9.535, "c": 7.522}, "sites": [["Bi", "3a", 0, 0, 0], ["Cr", "9d", 0.5562, 0, 0], ["B", "3b", 0, 0, 0.5], ["B", "9e", 0.4431, 0, 0.5], ["O", "9e", 0.5879, 0, 0.5], ["O", "9e", 0.8552, 0, 0.5], ["O", "18f", 0.03, 0.218, 0.185]], "relaxed_in": "r²SCAN+U (U = 1 eV on Cr)", "starting_structure": "a calculated one from the Alexandria database", "slab": {"atoms": 100, "thickness_A": 17.1, "surface_cell": {"a": 6.05, "b": 9.53, "gamma": 90.0}}}, "ground_state": {"method": "r²SCAN+U", "program": "dft", "energy_above_hull_meV_per_atom": 7, "magnetic_order": "ferromagnetic"}, "notes_on_the_results": {"notes": ["The values leave out spin–orbit coupling, which takes the crystal's gap from 2.99 to 2.63 eV, and can move both band edges."]}, "run_times": {"this_property": ["The learned potential PET-OMat, first guess at the structure, which DFT may not use (20 atoms): 8 s on 4 vCPUs (AMD EPYC).", "The learned potential PET-OMat, screening and relaxations of candidate slabs, 5 runs: from 10 s (at most 96 atoms) to 22 min (at most 200 atoms, 7 faces) on 16 vCPUs (AMD EPYC), summing to 43 min.", "r²SCAN+U single point, 16 runs (spin-polarised, cell with vacuum): from 13 s (40 atoms, 4 k-points) to 4.8 min (160 atoms, 8 k-points) on 16 vCPUs (AMD EPYC), summing to 29 min.", "r²SCAN+U single point, 3 runs (20 atoms, spin-polarised): from 35 s (80 k-points) to 65 s (96 k-points) on 4 vCPUs (AMD EPYC), summing to 2.6 min.", "r²SCAN+U relaxation in a fixed cell, 8 runs (spin-polarised, cell with vacuum): from 44 s (40 atoms, 9 k-points, 6 steps) to 6.8 min (160 atoms, 6 k-points, 7 steps) on 16 vCPUs (AMD EPYC), summing to 25 min.", "r²SCAN+U single point with band energies, 4 runs (spin-polarised, cell with vacuum): from 1.8 min (60 atoms, 16 k-points, bands at 20 k-points) to 9.8 min (160 atoms, 8 k-points, bands at 17 k-points) on 16 vCPUs (AMD EPYC), summing to 24 min.", "r²SCAN+U single point with band energies (20 atoms, 54 k-points, bands at 1 k-point, spin-polarised): 19 s on 4 vCPUs (AMD EPYC).", "HSE06 single point with band energies (20 atoms, 54 k-points, bands at 4 k-points, spin-polarised): 73 s on 16 vCPUs (AMD EPYC).", "HSE06 single point, 4 runs (spin-polarised, cell with vacuum): from 39 s (40 atoms, 4 k-points) to 4.1 min (100 atoms, 2 k-points) on 16 vCPUs (AMD EPYC), summing to 11 min.", "Together these used 36 vCPU-hours.", "These runs were for 4 cuts of its faces together."]}}